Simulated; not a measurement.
{"property": "core-level binding energies and their shifts (XPS)", "surface": "bare RuAl(110)", "species": "MeNH2 (methylamine), adsorbed whole. Its N is bonded to 1 Ru of the surface.", "structure_from": "r²SCAN+rVV10 in our DFT code relaxed it, after a search with a learned potential. It's the lowest structure found in which the adsorbate stays whole, and its reactions, which may lead lower, weren't searched for. In that functional it lies at -1.36 eV from the clean slab and the free adsorbate.", "series": ["Core levels after adsorption of ammonia and the methylamines on bare RuAl(110), changing the number of methyl groups", "Core levels after adsorption of ammonia and the primary amines, RNH2, on bare RuAl(110), changing the group R", "Core levels after adsorption of MeNH2 on bare silicides and aluminides, changing the compound"], "slab": "The slab was cut from the bulk crystal, with 4 atomic layers. The lowest 2 are held at the bulk's places. Here its cell has 32 Ru, 32 Al, C, N and 5 H in all, on 1.00 nm², which makes 1.00 of the added species per nm².", "definition": "A binding energy is the energy that takes one electron out of that atom's core shell, with the other electrons relaxed and the nuclei held, as in the main line of an X-ray photoelectron spectrum (XPS). It counts from the Fermi level. For a shift from a gas, the clean face's work function is added. A shift is this line less the other, so that a positive one is a higher binding energy. Its initial-state part is the change in the depth of the shell's Kohn–Sham level without a hole, and its final-state part is the rest, which is negative where the hole is better screened. Satellites, multiplets and vibrations are left out.", "method": "Plane-wave PAW DFT in VASP 6.6.1, in r²SCAN, RPBE and PBEsol, all on that one structure, with a cutoff of 450 eV, real-space projectors, Gaussian smearing of 0.15 eV, a Γ-centred 3×3 mesh, and the Coulomb kernel cut off across the vacuum. The PAW files are Ru, Al_GW, C, N_GW and H. Each energy is the difference of two self-consistent total energies, with and without the hole (ΔSCF). The hole is spherical and has no spin, and the rest of the core is frozen. The runs have no spin. The electron goes to the Fermi level. Our own classical correction, for a charge and its mirror image with the calculated dipole, takes out the repulsion of the hole's periodic images. Charges are Bader's, from critic2, and count the hole's own. They're only a rough guide to a shift, since a hole makes its atom's basin swell, and the border between two atoms of one element moves easily. So a species' gain of Bader electrons overstates what the hole draws from the slab, most of all where its atom is bonded to the surface. A bond here is a distance within about 0.4 Å of the sum of two covalent radii.", "scale": "The calculation gives only differences, so each functional is made to match one measured line of each element, which no shift depends on: N 1s at 405.52 eV in NH3 gas (as given by Jana and Herbert, 2023); C 1s at 290.84 eV in CH4 gas (as given by Wang and Chong, 2025); Ru 3d5/2 at 280 eV from the Fermi level in ruthenium (as given by the X-Ray Data Booklet); Al 2p3/2 at 72.7 eV from the Fermi level in aluminium (as given by Preobrajenski et al., 2021).", "known_errors": "Our lab check was on faces of metals, clean and with atoms or small molecules. r²SCAN missed 19 measured shifts of the substrate's own top atoms by 0.07 eV on average, or 20% of their mean size (RPBE by 0.06 eV and PBEsol by 0.06 eV), and by 0.1 at most, and had the right sign in 15 of the 15 of 0.2 eV or more. It missed 34 binding energies by 0.20 eV on average, or 0.05% (RPBE by 0.26 eV and PBEsol by 0.27 eV), and by 0.7 at most. In a change of those from one species or surface to another it missed by 0.29 eV, or 23% of the changes' mean size. That met our own marks. It had no case like this one, with such a species on this sort of substrate, so these values' errors may be larger. The scale of Ru and Al is set in a metallic crystal, and carries over to other materials less well. On such scales r²SCAN's binding energies of gases were off from measurements by -0.1 to +0.1 eV for Sn, -1.2 to -0.3 eV for Ti, -1.1 to -0.3 eV for Cr, +0.3 to +0.4 eV for Fe and +0.2 to +0.9 eV for Co (at most 0.3%), and no other element was tested. A distance between such a line and another element's has that error too, and shifts between like compounds should be surer. On the molecules by which we chose the PAW files, r²SCAN's shifts differed on average from those of all-electron PySCF, whose whole core relaxes, by 0.04 eV for N (1%; 8 molecules; 0.02 eV in the final-state part alone), 0.05 eV for C (1%; 10 molecules; 0.03 eV in the final-state part alone), 0.34 eV for Ru (5%; 3 molecules; 0.07 eV in the final-state part alone) and 0.15 eV for Al (6%; 6 molecules; 0.09 eV in the final-state part alone). In tests on Al, Cu or Ru, a line moved by 0.02 eV on average and 0.07 at most with the holes twice as far apart, at the same coverage (6 holes, in PBEsol); by 0.01 eV on average and 0.02 at most with a finer k-mesh (6 holes, in PBEsol); by 0.04 eV on average and 0.14 at most with a cutoff of 600 eV and exact projectors (6 holes, in r²SCAN). At the top of a tall species the holes' distance moved one by 0.11 eV. No thicker slab of a metal was tested. No shift of a surface species from a free molecule was checked against measurements, and such a one also has the error of the face's vacuum level. The lines are for this coverage, and include the field of the species in the other cells. In three PBEsol tests outside metals, a quarter of the coverage moved a line by 0.14 to 0.37 eV, or 14 to 27% of the species' change to the vacuum level. A line also depends on its structure: bonds 0.02 Å shorter moved one molecule's Hf 4f by 0.22 eV.", "substrate": {"about": "Its own lines are of a hole in a supercell of 128 atoms of the bulk crystal, at the slab's calculated lattice. The scales' crystals have lattices of their own, so even a pure metal's line can differ a little from the one that sets its scale.", "binding_energy_eV": {"Ru 3d5/2": {"r²SCAN": 278.67, "RPBE": 278.71, "PBEsol": 278.68}, "Al 2p3/2": {"r²SCAN": 71.62, "RPBE": 71.71, "PBEsol": 71.67}}, "clean_face's_work_function_eV": {"r²SCAN": 4.75, "RPBE": 4.58, "PBEsol": 4.8}, "work_function_with_the_species_in_r²SCAN_eV": 3.81}, "lines": [{"line": "N 1s", "atom": "N1", "which_is": "N in MeNH2, bonded to 2 H and C, and to Ru of the surface", "atoms_like_it_with_itself": 1, "bond_lengths_ang": {"H": [1.01, 1.01], "C": [1.48], "surface Ru": [2.22]}, "height_over_the_clean_face's_outermost_heavy_atom_ang": 2.4, "binding_energy_eV": {"r²SCAN": 400.08, "RPBE": 400.09, "PBEsol": 400.11}, "shifts": [{"from": "free MeNH2's N bonded to 2 H and C", "eV": {"r²SCAN": -0.27, "RPBE": -0.41, "PBEsol": -0.24}, "initial-state_part_in_r²SCAN_eV": 2.79, "final-state_part_in_r²SCAN_eV": -3.06}], "in_r²SCAN": {"bader_charge_without_and_with_the_hole_e": [-1.14, -1.26], "species'_gain_of_bader_electrons_with_the_hole": 0.43, "correction_for_the_hole's_images_already_included_eV": -0.04}}, {"line": "C 1s", "atom": "C2", "which_is": "C in MeNH2, bonded to 3 H and N", "atoms_like_it_with_itself": 1, "bond_lengths_ang": {"H": [1.09, 1.09, 1.09], "N": [1.48]}, "height_over_the_clean_face's_outermost_heavy_atom_ang": 3.2, "binding_energy_eV": {"r²SCAN": 286.01, "RPBE": 285.98, "PBEsol": 285.91}, "shifts": [{"from": "free MeNH2's C bonded to 3 H and N", "eV": {"r²SCAN": -0.85, "RPBE": -1.01, "PBEsol": -0.9}, "initial-state_part_in_r²SCAN_eV": 1.54, "final-state_part_in_r²SCAN_eV": -2.39}], "in_r²SCAN": {"bader_charge_without_and_with_the_hole_e": [0.32, -0.81], "species'_gain_of_bader_electrons_with_the_hole": 0.39, "correction_for_the_hole's_images_already_included_eV": -0.09}}, {"line": "Ru 3d5/2", "atom": "Ru3", "which_is": "surface Ru bonded to 6 Al and 4 Ru, and to N of the species", "atoms_like_it_with_itself": 1, "bond_lengths_ang": {"Al": [2.58, 2.58, 2.58, 2.59, 2.67, 2.67], "Ru": [3.0, 3.03, 3.08, 3.08], "species N": [2.22]}, "height_over_the_clean_face's_outermost_heavy_atom_ang": 0.2, "binding_energy_eV": {"r²SCAN": 278.91, "RPBE": 278.92, "PBEsol": 278.92}, "shifts": [{"from": "the substrate's own line", "eV": {"r²SCAN": 0.24, "RPBE": 0.21, "PBEsol": 0.23}, "initial-state_part_in_r²SCAN_eV": 0.37, "final-state_part_in_r²SCAN_eV": -0.13}], "in_r²SCAN": {"bader_charge_without_and_with_the_hole_e": [-1.5, -1.37], "correction_for_the_hole's_images_already_included_eV": 0.0}}], "agreement_of_the_functionals": {"shifts_whose_sign_they_agree_on": 3, "shifts_whose_sign_they_disagree_on": 0, "their_mean_span": "0.12 eV, or 26% of the shifts' mean size"}, "clean_face's_top_atoms'_binding_energies_in_r²SCAN_eV": ["Ru bonded to 6 Al and 4 Ru, 0.0 Å deep: 278.53", "Ru bonded to 8 Al and 6 Ru, 2.1 Å deep: 278.81"], "structure": {"about": "In Å, with z along the outward normal. The atoms with lines are numbered, and the rest of the species and the slab's nearest atoms follow.", "cell_ang": [[11.907, 0.0, 0.0], [-5.954, 8.42, 0.0], [0.0, 0.0, 21.0]], "atoms": ["N1 0.00 0.00 0.00", "C2 1.10 -0.61 0.78", "Ru3 0.01 -0.06 -2.22", "H 2.04 -0.18 0.44", "H 0.97 -0.44 1.85", "H 1.12 -1.68 0.58", "H -0.07 0.99 0.23", "H -0.89 -0.41 0.27", "Al 1.49 -2.16 -2.40", "Al 1.50 2.04 -2.40", "Al -1.49 -2.15 -2.39", "Al -1.49 2.04 -2.40", "Al -1.47 -0.06 -4.45", "Al 1.48 -0.06 -4.45", "Ru 3.01 -0.06 -2.40", "Ru -3.01 -0.06 -2.40", "Ru 0.00 -2.16 -4.47", "Ru 0.00 2.04 -4.47"]}, "run_times": ["the ground state of a slab in VASP, in PBEsol and then RPBE and then r²SCAN (71 atoms): 952 s on 16 vCPUs (AMD EPYC).", "a core hole of a slab in VASP, in PBEsol and then RPBE and then r²SCAN, 3 runs (71 atoms): 1,069 to 1,477 s each on 16 vCPUs (AMD EPYC)."]}